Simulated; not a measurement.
{"formula": "AgNiP4O12", "space_group": "C2/c", "property": "orbital make-up of the electronic states", "method": {"name": "r²SCAN+U (U = 2.4 eV on Ni), with Löwdin's projections of the states", "program": "our DFT code", "known_error": "In our tests on eleven compounds of Cr to Ni, VASP's U, which acts on other orbitals than our DFT code's, gave the d states 1 to 9 points more of the valence edge, in one made the lowest empty state another band's, and moved the d states' centre up by up to 0.4 eV and the anion's p down by up to 0.6 in the five where those were compared, while another choice of orbitals often changes a share by 10 to 60% of itself."}, "notes": ["Our DFT code projects the states on free atoms' orbitals, made orthogonal by Löwdin's method, and our own script averages over energy, so counts and shares are approximate.", "A shell's centre is the mean energy of the middle 80% of its filled states, over all its element's atoms, and its marks are the means around their 10% and 90% points. Its count includes its share of the bonds, so a formally empty shell has one too.", "Energies are from the valence-band top, and states are counted down to −12 eV. A shell may have gaps between its marks, so its centre is a mean and needn't be a level. Weight in a distant band can pull a mark far out, and the centre too.", "The U lowers the filled states of the shell that it acts on and raises the empty ones, so these figures depend on its size.", "The shares of the highest filled and the lowest empty state are means over any states that are degenerate with them. Those within 0.3 eV can differ, since a flatter band nearby can outweigh that state.", "The rest of the states lies in shells that aren't named, such as most elements' outer s, or in no orbital, as between the atoms. Most metals' empty p shells aren't projected on, so their neighbours' counts and shares take in part of that weight.", "The remaining notes are on the crystal's structure and ground state.", "r²SCAN+U can choose the wrong magnetic order, or give one to a crystal that really has none."], "caution": "Some of these results are doubtful; see the notes after them.", "structure": {"cell": {"a": 12.395, "b": 8.358, "c": 9.7, "beta": 117.08}, "sites": [["Ag", "4e", 0, 0.5483, 0.25], ["Ni", "4c", 0.25, 0.25, 0], ["P", "8f", 0.0085, 0.2337, 0.4752], ["P", "8f", 0.1842, -0.0069, 0.7001], ["O", "8f", 0.0568, 0.3744, 0.4284], ["O", "8f", 0.0571, 0.2601, 0.9271], ["O", "8f", 0.0786, 0.1338, 0.1736], ["O", "8f", 0.1192, 0.1155, 0.559], ["O", "8f", 0.2214, 0.4084, 0.8276], ["O", "8f", 0.2195, 0.0707, 0.8503]], "relaxed_in": "r²SCAN+U (U = 2.4 eV on Ni)", "starting_structure": "a guess, made by putting other elements into another crystal's structure, and relaxing or resizing it with learned potentials"}, "values": {"filled_shells": {"Ag 4d": {"electrons_per_atom": 9.3, "centre_eV": -2.31, "lower_mark_eV": -4.8, "upper_mark_eV": -0.4}, "Ni 3d": {"electrons_per_atom": 8.2, "centre_eV": -2.08, "lower_mark_eV": -4.9, "upper_mark_eV": -0.5}, "P 3p": {"electrons_per_atom": 1.1, "centre_eV": -6.27, "lower_mark_eV": -10.6, "upper_mark_eV": -2.0}, "O 2p": {"electrons_per_atom": 5.0, "centre_eV": -3.49, "lower_mark_eV": -7.8, "upper_mark_eV": -0.8}}, "shares_within_0.3_eV_of_the_valence_band_top_percent": {"O 2p": 55, "Ag 4d": 29, "Ni 3d": 10, "P 3p": 1, "the rest": 4}, "shares_within_0.3_eV_of_the_conduction_band_bottom_percent": {"Ag 4d": 55, "O 2p": 36, "P 3p": 2, "Ni 3d": 1, "the rest": 7}, "shares_of_the_highest_filled_state_percent": {"O 2p": 62, "Ni 3d": 18, "Ag 4d": 16, "P 3p": 1, "the rest": 3}, "shares_of_the_lowest_empty_state_percent": {"Ag 4d": 56, "O 2p": 35, "P 3p": 2, "the rest": 7}}, "ground_state": {"method": "r²SCAN+U", "program": "our DFT code", "energy_above_hull_meV_per_atom": 3, "magnetic_order": "antiferromagnetic"}, "notes_on_the_results": {"notes": ["What a shell has below the lowest energy that is counted, as in the 2s bands of N, O and F, is left out, so its count can be short. That limit may run through a band here, so the marks and centres of P 3p may depend on it.", "The remaining notes are on the crystal's structure and ground state.", "The crystal has moments on Ag, which has no U, and in our tests on such compounds the gap in r²SCAN+U was typically a third of HSE06's."]}, "run_times": {"this_property": ["Our DFT code, r²SCAN+U single point with density of states (72 atoms, 3×3×3 k-mesh, 210-point k-mesh for the density of states, spin-polarised): 9.5 min on 16 vCPUs (AMD EPYC)."]}}